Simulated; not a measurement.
{"step": "the O vacancy + H₂ → 2 H on its cations", "site": "a vacancy of O", "place": "0.7 Å into the amorphous InGaZnO₄ from interface 2, amorphous InGaZnO₄ over amorphous SiO₂", "stack": "amorphous SiO₂ on amorphous InGaZnO₄", "series": ["the reactions of one O vacancy (at O222, a vacancy of O) in a stack of amorphous SiO₂ on amorphous InGaZnO₄, by the reagent", "the step the O vacancy + H₂ → 2 H on its cations, at the O vacancy of amorphous SiO₂ in a stack of amorphous SiO₂ on amorphous InGaZnO₄, by its depth at interface 2, amorphous InGaZnO₄ over amorphous SiO₂"], "model": "The clean cell has 245 atoms and is 11.0 × 11.0 Å in the plane. It repeats 14 Å of amorphous InGaZnO₄ and 12 Å of amorphous SiO₂, with no vacuum. The periodic stack has 14 Å of amorphous InGaZnO₄ and 12 Å of amorphous SiO₂, with two abrupt interfaces and no hydrogen. Both glasses were melted and quenched together, with walls to keep their cations from mixing, on the learned potential NEP89, and then annealed on the learned potential PET-MAD, while a restraint kept the layers from polarising along the normal. This one was chosen from 8 that r²SCAN relaxed, by their energies, gaps, built-in fields and odd coordinations. r²SCAN aged it by keeping whichever of 644 local disturbances lowered it, and relaxed its atoms and its period at a fixed area. The disorder of so small a cell leaves a built-in field of about 0.6 V/nm in the amorphous SiO₂, in r²SCAN. It is one model of many possible local structures.", "method": "Plane-wave PAW DFT in our DFT code, with waves that fade out about a cutoff of 510 eV and end at 561, the one k-point (¼, ¼, ¼) and 0.01 eV of Gaussian smearing. A model of springs sketched routes for this step, with its possible partners and the sides from which they meet. PET-MAD and another learned potential followed those, and proposed 3 routes. The meta-GGA r²SCAN took a single point at each one's top, and relaxed the ends of each, with all atoms free in a fixed lattice. It ran a climbing-image nudged elastic band of five inner images on 2 of them, and the one with about the lowest top is given, with a preference for the named bonds and for low ends. The screened hybrid HSE06 then relaxed that route's ends and band again. The values in the double range-separated hybrid HISS are single points on HSE06's structures. The values in r²SCAN+rVV10 and the GGA RPBE are single points on r²SCAN's structures. The periodic images of each stage's fitted dipole are removed by this study's own model of layered dielectrics. Every functional's start, top and end were solved with a search for lower electronic states. This is one step at one site of one model, and another mechanism can be lower. The energies have no vibrations, tunnelling or temperature.", "known_errors": "Against 10 measured activation energies of H₂'s reaction with dangling bonds and of the H's loss, with zero-point terms, HSE06 was 0.35 eV off on average (16% of their size). That missed our marks, but beat predicting no change between like cases. The others' mean misses were: HISS 0.36 eV (17%), r²SCAN 0.39 eV (18%). At the Si and Ge of a channel, its barriers counted from H₂ in the gas were on average 0.33 eV too low (21%), and its energies to free an H atom 0.48 eV too high (18%). Some of the measured barriers count from H₂ dissolved in the oxide, which could move that first error by 0.1 eV (6%) either way. Those are all in Si, SiGe, SiC or SiO₂, and no other material's, passivant's or step's energy was checked. In 162 cases drawn at random, a wider search from another seed found a top over 0.1 eV lower in r²SCAN for 11, by up to 1.05 eV (65% of its barrier). In 124 cases, VASP's r²SCAN barrier on the same structures differed by 0.01 eV on average (0.9%). A site alone was relaxed once from the clean stack's structure, with no search for lower forms. ", "notes": ["The two paths differ in whether Ga4–O79 changes, so some of the functionals' spread may come from that."], "conventions": "The reaction energy is the end's less the start's. Each is this route's own local minimum, with the reactants or the products side by side, and their lowest form can lie well under it. Atoms keep their numbers in the clean stack, but for added ones and the site's own H, which follow those, and z runs across the layers. Each near atom is given in one periodic image, so a bond may cross the cell's edge. An IAO charge is an atom's charge in our DFT code's intrinsic atomic orbitals.", "bonds_in_HSE06": {"broken": ["Ga4–O79", "Ga6–O213", "In29–Si152", "H246–H247"], "formed": ["Ga10–O218", "In29–O115", "In29–H246", "Si152–H247"]}, "barrier_eV": {"HSE06": 0.86, "HISS": 0.87}, "reverse_barrier_eV": {"HSE06": 1.91, "HISS": 2.1}, "reaction_energy_eV": {"HSE06": -1.05, "HISS": -1.23}, "agreement_of_the_functionals": {"spread_of_the_barrier": "0.14 eV, or 16% of HSE06's barrier", "all_give_the_reaction_energy_one_sign": true}, "paths": {"HSE06": {"distance_along_it_angstrom": [0.0, 2.02, 2.77, 4.64, 6.13, 7.3, 8.23], "uncorrected_energy_eV": [0.0, 0.03, 0.06, 0.12, 0.86, -0.92, -1.05], "lengths_angstrom": {"Ga4–O79": [2.12, 2.16, 2.17, 2.18, 2.35, 2.37, 2.43], "Ga6–O213": [2.16, 2.16, 2.23, 2.69, 2.75, 2.74, 2.75], "Ga10–O218": [2.81, 2.38, 2.34, 2.46, 2.17, 2.03, 2.01], "In29–O115": [2.82, 2.76, 2.54, 2.26, 2.18, 2.21, 2.22], "In29–Si152": [2.86, 2.87, 2.97, 3.5, 3.66, 3.67, 3.65], "In29–H246": [2.67, 2.54, 2.5, 2.41, 1.95, 1.75, 1.76], "Zn59–H246": [3.78, 4.45, 4.37, 3.59, 2.92, 3.17, 3.13], "Si152–H247": [2.81, 2.86, 2.93, 2.62, 1.9, 1.48, 1.47], "H246–H247": [0.74, 0.76, 0.77, 0.76, 0.95, 2.08, 2.22]}}}, "rates": {"about": "Estimates as (kT/h) exp(−barrier/kT), with any zero-point term above, and with no entropy or tunnelling. They are for atoms that already lie as at that end, so the supply of a reactant isn't in them. A barrier under 0.15 eV has none, nor has a path with no top between its ends, or an end that is held or that lies over a dip. The isotope ratio is from the harmonic partition functions of the modes above. An error of 0.1 eV is a factor of 18 at 125 °C, and of 6 at 400 °C.", "forward at 125 °C": {"log10_per_second": {"HSE06": 3.1, "HISS": 3.0}, "spread_in_decades": 1.7, "rate_over_that_with_D_for_every_moving_H": 3.2}, "forward at 400 °C": {"log10_per_second": {"HSE06": 7.4, "HISS": 7.3}, "spread_in_decades": 1.1, "rate_over_that_with_D_for_every_moving_H": 2.4}, "reverse at 125 °C": {"log10_per_second": {"HSE06": -10.3, "HISS": -12.7}, "spread_in_decades": 4.8, "rate_over_that_with_D_for_every_moving_H": 2.1}, "reverse at 400 °C": {"log10_per_second": {"HSE06": -0.6, "HISS": -2.0}, "spread_in_decades": 2.8, "rate_over_that_with_D_for_every_moving_H": 1.7}}, "electrons_in_HSE06": {"gap of amorphous InGaZnO₄, eV": 2.62, "start": {"iao_charges": {"H246": 0.05, "H247": 0.0, "Si152": 1.41, "Zn59": 1.52, "In29": 0.77}, "localised orbitals over the valence edge of amorphous InGaZnO₄": [{"eV": 0.65, "spin": "both", "filling": 1.0, "largest_shares": {"Si152": 0.26, "In29": 0.21, "O118": 0.09, "O213": 0.08}}]}, "top": {"iao_charges": {"H246": -0.13, "H247": -0.01, "Si152": 1.19, "Zn59": 1.41, "In29": 1.17}, "localised orbitals over the valence edge of amorphous InGaZnO₄": [{"eV": 1.53, "spin": "both", "filling": 1.0, "largest_shares": {"Si152": 0.2, "H246": 0.16, "H247": 0.15, "Zn59": 0.11}}]}, "end": {"iao_charges": {"H246": -0.2, "H247": -0.26, "Si152": 1.63, "Zn59": 1.52, "In29": 1.06}, "localised orbitals over the valence edge of amorphous InGaZnO₄": [{"eV": 0.05, "spin": "both", "filling": 1.0, "largest_shares": {"H246": 0.22, "O218": 0.09, "O192": 0.05, "O78": 0.04}}]}}, "ends_in_HSE06": {"start": [{"atom": "H246", "bonds_angstrom": {"H247": 0.744}}, {"atom": "H247", "bonds_angstrom": {"H246": 0.744}}, {"atom": "Si152", "bonds_angstrom": {"O99": 1.638, "O217": 1.654, "O118": 1.655, "In29": 2.863}, "bond_angles_degrees": [89.2, 102.6, 108.7, 110.3, 114.9, 130.3]}, {"atom": "Zn59", "bonds_angstrom": {"O119": 1.928, "O95": 2.034, "O117": 2.04, "O90": 2.156}, "bond_angles_degrees": [81.1, 105.0, 106.3, 109.0, 114.1, 135.9]}, {"atom": "In29", "bonds_angstrom": {"O218": 2.139, "O213": 2.226, "O122": 2.271, "O119": 2.375, "Si152": 2.863}}], "end": [{"atom": "H246", "bonds_angstrom": {"In29": 1.765}}, {"atom": "H247", "bonds_angstrom": {"Si152": 1.472}}, {"atom": "Si152", "bonds_angstrom": {"H247": 1.472, "O99": 1.619, "O217": 1.625, "O118": 1.641}, "bond_angles_degrees": [104.6, 104.8, 107.7, 108.2, 112.0, 118.8]}, {"atom": "Zn59", "bonds_angstrom": {"O119": 1.921, "O117": 2.032, "O95": 2.045, "O90": 2.224}, "bond_angles_degrees": [79.7, 105.8, 108.7, 110.7, 111.4, 136.8]}, {"atom": "In29", "bonds_angstrom": {"H246": 1.765, "O213": 2.064, "O115": 2.224, "O119": 2.306, "O122": 2.319, "O218": 2.392}}]}, "near_atoms_in_HSE06_angstrom": {"start": {"H247": [-1.42, 0.73, -0.11], "H246": [-1.58, 0.0, -0.03], "Si152": [0.72, -0.24, -1.65], "Zn59": [1.56, 1.64, 1.29], "In29": [0.56, -1.16, 1.06], "O99": [-0.79, -0.17, -2.27], "O95": [-0.37, 2.26, 1.32], "O118": [1.45, -1.67, -2.07], "O119": [1.7, 0.23, 2.61], "O213": [0.54, -3.1, -0.04], "Ga15": [-1.78, 1.15, 2.03], "O218": [-0.95, -0.44, 2.39], "O217": [1.43, 1.12, -2.28], "Si154": [-1.97, 0.92, -2.55], "O211": [-2.85, -1.85, -0.41], "O90": [3.07, 1.33, -0.22], "Zn43": [-3.81, -0.26, -0.18], "Zn42": [-1.04, 3.37, -0.26], "Si153": [1.61, -3.09, -1.26], "O134": [-3.46, 0.8, 1.41], "O71": [-1.62, 2.41, -1.96], "O138": [-3.42, 0.7, -1.81], "O115": [-0.82, -3.25, 2.34], "O122": [1.98, -2.36, 2.37], "Ga10": [1.09, -0.19, 4.3], "O117": [2.91, 3.05, 1.89], "Si160": [1.42, 2.48, -3.19], "Ga6": [-0.52, -4.64, 1.04], "Ga12": [0.76, -3.45, 3.27], "In39": [3.96, 3.37, 0.13], "Ga3": [4.12, 2.11, 3.0], "Ga4": [3.04, -1.44, 6.77], "O79": [3.57, -1.72, 8.8]}, "top, those over 0.1 Å from the start": {"H247": [0.0, 0.0, 0.0], "H246": [-0.76, -0.45, 0.34], "Si152": [0.97, 0.24, -1.62], "Zn59": [1.53, 1.27, 0.89], "In29": [0.35, -1.55, 1.51], "O99": [-0.55, 0.14, -2.27], "O95": [-0.46, 2.2, 1.36], "O118": [1.67, -1.26, -1.92], "O119": [1.63, -0.02, 2.42], "O213": [0.89, -2.82, 0.04], "Ga15": [-1.75, 1.08, 2.14], "O218": [-0.89, -0.37, 2.93], "O217": [1.66, 1.53, -2.4], "Si154": [-1.79, 1.12, -2.56], "O211": [-2.65, -1.96, -0.49], "O90": [3.27, 1.21, -0.29], "Zn43": [-3.49, -0.33, -0.27], "Si153": [1.81, -2.78, -1.26], "O134": [-3.32, 0.58, 1.42], "O71": [-1.54, 2.64, -2.01], "O138": [-3.19, 0.8, -1.78], "O122": [2.0, -2.62, 2.64], "Ga10": [0.88, -0.29, 4.19], "O117": [2.83, 2.91, 1.77], "Si160": [1.51, 2.84, -3.33], "Ga6": [-0.62, -4.84, 1.16], "Ga12": [0.7, -3.68, 3.41], "In39": [3.9, 3.34, 0.02], "Ga3": [4.03, 2.02, 2.92], "Ga4": [2.91, -1.47, 6.65], "O79": [3.47, -1.75, 8.92]}, "end, those over 0.1 Å from the start": {"H247": [1.05, 0.14, -0.52], "H246": [-0.83, -0.33, 0.58], "Si152": [0.93, -0.06, -1.97], "In29": [0.29, -1.45, 1.35], "O99": [-0.65, -0.03, -2.34], "O118": [1.59, -1.53, -2.25], "O119": [1.66, 0.03, 2.46], "O213": [0.89, -2.85, -0.06], "Ga15": [-1.64, 1.03, 2.1], "O218": [-0.83, -0.3, 3.11], "O217": [1.62, 1.25, -2.63], "Si154": [-1.85, 1.03, -2.57], "O211": [-2.68, -1.96, -0.55], "O90": [3.16, 1.31, -0.28], "Zn43": [-3.5, -0.33, -0.23], "Si153": [1.8, -2.92, -1.36], "O134": [-3.27, 0.58, 1.44], "O71": [-1.54, 2.53, -1.99], "O138": [-3.26, 0.75, -1.79], "O115": [-0.77, -3.17, 2.28], "O122": [1.96, -2.53, 2.54], "Ga10": [0.86, -0.28, 4.2], "Si160": [1.5, 2.71, -3.34], "Ga6": [-0.61, -4.8, 1.16], "Ga12": [0.7, -3.58, 3.4], "Ga4": [2.93, -1.46, 6.61], "O79": [3.5, -1.75, 8.95]}}, "run_times": ["r²SCAN relaxation in our DFT code (245 atoms): 102 s on 16 vCPUs (AMD EPYC).", "r²SCAN single point with a search for lower states in our DFT code, 5 runs (244 to 246 atoms): 126 to 291 s each on 16 vCPUs (AMD EPYC, Intel Xeon).", "sketches of the reaction's routes from a model of springs: 5 s on 2 vCPUs (AMD EPYC).", "searches for saddles and their ends with a learned potential, and not DFT (246 atoms): 46 s on one shared H100.", "r²SCAN single point in our DFT code, 3 runs (246 atoms): 61 to 74 s each on 16 vCPUs (AMD EPYC).", "r²SCAN relaxation of a reaction's end in our DFT code, 7 runs (244 to 246 atoms): 125 to 225 s each on 16 vCPUs (AMD EPYC).", "search of the reaction's routes with the learned potential PET-MAD (246 atoms): 1,543 s on 16 vCPUs (AMD EPYC).", "r²SCAN elastic band in our DFT code, 2 runs (246 atoms): 1,087 to 3,450 s each on 16 vCPUs (AMD EPYC).", "HSE06 relaxation in our DFT code (245 atoms): 22 s on one H200.", "HSE06 single point with a search for lower states in our DFT code, 5 runs (244 to 246 atoms): 35 to 42 s each on one H200.", "HSE06 relaxation of a reaction's end in our DFT code, 3 runs (244 to 246 atoms): 17 to 19 s each on one H200.", "HSE06 elastic band in our DFT code (246 atoms): 117 s on one H200.", "HISS single point with a search for lower states in our DFT code, 5 runs (244 to 246 atoms): 51 to 64 s each on one H200.", "RPBE single point with a search for lower states in our DFT code, 5 runs (244 to 246 atoms): 87 to 254 s each on 16 vCPUs (AMD EPYC, Intel Xeon).", "r²SCAN+rVV10 single point with a search for lower states in our DFT code, 5 runs (244 to 246 atoms): 108 to 312 s each on 16 vCPUs (AMD EPYC, Intel Xeon).", "r²SCAN displacements of hydrogen in our DFT code, 3 runs (246 atoms): 286 to 537 s each on 16 vCPUs (AMD EPYC, Intel Xeon)."]}